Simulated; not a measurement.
{"formula": "K2AgSb", "space_group": "Cmcm", "property": "effective masses", "method": {"name": "r²SCAN+rVV10 without spin–orbit coupling or phonons, as the bare bands' conductivity masses, averaged over each edge's carriers at 300 K", "program": "The DFT code and BoltzTraP2 26.3.1", "known_error": "In our tests against HSE06 with spin–orbit coupling, r²SCAN's mean masses were 8% off for the electrons of 12 semiconductors and 13% off for the holes of nine, which were mostly too light."}, "notes": ["A carrier's mass is the harmonic mean over directions.", "The distance to the next band is the least at one k-point, among the states within 0.1 eV of the edge.", "Spin–orbit coupling on its heavy atoms can change the masses markedly.", "Coordinates of k are in the reciprocal axes of the conventional cell.", "The remaining notes are on the crystal's structure and ground state.", "The gap in r²SCAN+rVV10 is typically 20 to 30% too narrow, by our tests."], "values": {"electron_mass_mₑ": 0.41, "electron_masses_by_direction_mₑ": {"along c": 0.2, "along a": 0.74, "along b": 0.97}, "electron_density_of_states_mass_mₑ": 0.51, "effective_density_of_conduction_states_at_300_K_per_cm3": 9.2e+18, "conduction_bottom_at": "Γ", "distance_to_the_next_conduction_band_eV": 0.22, "hole_mass_mₑ": 2.0, "hole_masses_by_direction_mₑ": {"along c": 1.9, "along a": 1.9, "along b": 2.2}, "hole_density_of_states_mass_mₑ": 1.9, "effective_density_of_valence_states_at_300_K_per_cm3": 6.7e+19, "valence_top_at": "zone-boundary point k = (1, 0, 0)", "distance_to_the_next_valence_band_eV": 0.29}, "structure": {"cell": {"a": 10.384, "b": 8.283, "c": 6.199}, "sites": [["K", "8g", 0.1719, 0.3526, 0.25], ["Ag", "4a", 0, 0, 0], ["Sb", "4c", 0, 0.7338, 0.25]], "relaxed_in": "r²SCAN+rVV10", "starting_structure": "a measured one from the Crystallography Open Database"}, "ground_state": {"method": "r²SCAN+rVV10", "program": "dft", "energy_above_hull_meV_per_atom": 0, "magnetic_order": "none"}, "notes_on_the_results": {"notes": ["The remaining notes are on the crystal's structure and ground state.", "The crystal's relaxation began in space group C222_1 with 8 atoms in the primitive cell, and ended within 0.03 Å of the higher symmetry of space group Cmcm."]}, "run_times": {"this_property": ["r²SCAN+rVV10 single point with band energies (8 atoms, 36 k-points, bands at 45 k-points): 14 s on 4 vCPUs (AMD EPYC).", "r²SCAN+rVV10 single point with band energies, 5 runs (8 atoms, 36 k-points): from 9 s (bands at 270 k-points) to 15 s (bands at 320 k-points) on 16 vCPUs (AMD EPYC), summing to 56 s.", "BoltzTraP2, band interpolation and Boltzmann transport (8 atoms, 7 bands, 620 irreducible k-points): 28 s on 4 vCPUs (AMD EPYC).", "Together these used 18 vCPU-minutes."]}}